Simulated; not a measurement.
{"formula": "C6H2Cl3OTl", "space_group": "C2/c", "property": "surface energy and band edges", "of": {"face": "(2 0 -1)", "termination": "HCl (out of TlHOCl), with C at 0.99 Å, C at 1.30 Å, Cl (out of HCl) at 1.61 Å, C at 2.03 Å, C at 2.61 Å, H (out of HCl) at 2.86 Å, C at 3.40 Å, C at 3.62 Å, TlO (out of TlHOCl) at 4.38 Å and Cl at 5.25 Å beneath it as cut"}, "method": {"name": "r²SCAN+rVV10 on a slab, with HSE06 for the band edges that are marked so", "program": "dft", "known_error": "In our tests on ten faces, ionisation energies were on average 0.4 eV off in HSE06 and 0.8 in r²SCAN, and up to 1.1 and 1.7 too low (MgO), and seven faces' affinities 0.3 and 0.4 eV off on average, and up to 0.9 and 1.2; the surface energy is untested."}, "notes": ["Layers, chains or molecules can stay where the learned potential left them, with forces under the limit, so the outer atoms' moves are unsure.", "The cut isn't flat, but goes round some atoms.", "The cut breaks no bond between nearest neighbours.", "The slab is bare and stoichiometric. A learned potential (PET-OMat) chose its cut and starting positions, from which r²SCAN+rVV10 relaxed it, with its middle held. A reconstruction may have been missed.", "The remaining notes are on the crystal's structure and ground state.", "The gap in r²SCAN+rVV10 is typically 20 to 30% too narrow, by our tests.", "With spin–orbit coupling a gap in r²SCAN+rVV10 is usually too narrow, so it needn't be nearer the real one than the gap without."], "caution": "The crystal's structure or ground state is in some doubt; see the notes after the results.", "values": {"surface_energy_J_per_m2": 0.18, "ionisation_energy_eV": 5.51, "electron_affinity_eV": 2.77, "ionisation_energy_hse06_eV": 5.88, "electron_affinity_hse06_eV": 2.52, "gap_at_face_eV": 2.74, "tensile_surface_stress_averaged_over_directions_N_per_m": 0.0, "outer_atoms_move_out_from_slab_middle_A": {"Cl": 0.07, "H": -0.02}}, "structure": {"cell": {"a": 30.305, "b": 3.744, "c": 16.165, "beta": 121.79}, "sites": [["Tl", "8f", 0.0125, 0.2153, 0.1179], ["H", "8f", 0.1813, 0.3547, 0.9444], ["H", "8f", 0.2141, 0.2658, 0.7222], ["C", "8f", 0.0995, 0.3952, 0.0327], ["C", "8f", 0.1188, 0.3385, 0.9706], ["C", "8f", 0.1371, 0.4572, 0.6238], ["C", "8f", 0.1692, 0.409, 0.9952], ["C", "8f", 0.1878, 0.3807, 0.6514], ["C", "8f", 0.2035, 0.4502, 0.5866], ["O", "8f", 0.0516, 0.326, 0.0074], ["Cl", "8f", 0.0756, 0.1749, 0.8539], ["Cl", "8f", 0.1187, 0.3571, 0.7064], ["Cl", "8f", 0.2331, 0.1468, 0.3789]], "relaxed_in": "r²SCAN+rVV10", "starting_structure": "a measured one from the Crystallography Open Database", "slab": {"atoms": 104, "thickness_A": 27.3, "surface_cell": {"a": 3.74, "b": 15.37, "gamma": 83.0}}}, "ground_state": {"method": "r²SCAN+rVV10", "program": "dft", "energy_above_hull_meV_per_atom": 316, "magnetic_order": "none"}, "notes_on_the_results": {"notes": ["The values leave out spin–orbit coupling, which takes the crystal's gap from 2.74 to 2.53 eV, and can move both band edges.", "Another cut of this face gives 0.19 J/m².", "The remaining notes are on the crystal's structure and ground state.", "The ground state's band edges weren't searched for again with spin–orbit coupling, so its gap with that may be too wide."]}, "run_times": {"this_property": ["The learned potential PET-OMat, first guess at the structure, which DFT may not use (52 atoms): 20 s on 4 vCPUs (AMD EPYC).", "The learned potential PET-OMat, screening and relaxations of candidate slabs, 4 runs: from 4.0 min (at most 128 atoms, 1 face) to 15 min (at most 200 atoms, 6 faces) on 16 vCPUs (AMD EPYC), summing to 38 min.", "r²SCAN+rVV10 relaxation in a fixed cell, 8 runs (cell with vacuum): from 27 s (52 atoms, 10 k-points, 11 steps) to 2.9 min (104 atoms, 10 k-points, 10 steps) on 16 vCPUs, summing to 12 min.", "r²SCAN+rVV10 single point, 15 runs: from 8 s (52 atoms, 18 k-points) to 79 s (156 atoms, 6 k-points, cell with vacuum) on 16 vCPUs, summing to 7.7 min.", "r²SCAN+rVV10 single point with band energies, 5 runs: from 21 s (52 atoms, 20 k-points, bands at 1 k-point) to 4.9 min (156 atoms, 6 k-points, bands at 15 k-points, cell with vacuum) on 16 vCPUs (Intel Xeon), summing to 13 min.", "HSE06 single point with band energies (52 atoms, 12 k-points, bands at 3 k-points): 60 s on 32 vCPUs (Intel Xeon).", "HSE06 single point, 4 runs (4 k-points, cell with vacuum): from 28 s (52 atoms) to 2.6 min (104 atoms) on 16 vCPUs, summing to 6.0 min.", "Together these used 21 vCPU-hours.", "These runs were for 4 cuts of its faces together."]}}